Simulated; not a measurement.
{"formula": "La2Au2Sn", "space_group": "P4/mbm", "property": "Mössbauer parameters", "of": {"nucleus": "119Sn"}, "method": {"name": "r²SCAN", "program": "dft", "known_error": "In our tests its isomer shifts missed 27 measured ones by 0.12 mm/s on average, and its splittings were typically a quarter off, and too large for tin(II)."}, "notes": ["The parameters are for atoms at rest. Velocities are for the γ ray of 23.87 keV. The splitting has the sign of eQVzz, for the excited level's tabulated quadrupole moment Q of −132 mb (Stone, IAEA, INDC(NDS)-0833, 2021).", "The isomer shift is against CaSnO₃ or SnO₂, from the density at the nucleus by a straight line that is fitted to the measured shifts of 27 sites. How well it ranks similar crystals hasn't been tested.", "Spin–orbit coupling is left out, which can move the gradients at and beside Au and Sn. In our tests it moved some heavy elements' by next to nothing, and Bi's in Bi₂Se₃ by over half."], "structure": {"cell": {"a": 8.141, "c": 4.031}, "sites": [["La", "4g", 0.1757, 0.6757, 0], ["Au", "4h", 0.3758, 0.8758, 0.5], ["Sn", "2b", 0, 0, 0.5]], "relaxed_in": "r²SCAN", "starting_structure": "a calculated one from the Open Quantum Materials Database"}, "values": {"sites": {"Sn": {"isomer_shift_mm_per_s": 2.1, "quadrupole_splitting_mm_per_s": -0.01, "Vzz_1e21_V_per_m2": 0.105, "asymmetry": 0, "Vzz_axis": "along c"}}}, "ground_state": {"method": "r²SCAN", "program": "dft", "energy_above_hull_meV_per_atom": 8, "magnetic_order": "none"}, "notes_on_the_results": {"notes": ["By Löwdin's projections, Sn's valence shell holds 1.53 s and 2.98 p electrons, of which the p orbital along the axis of Vzz holds 0.96 electrons, and the two across it 1.01 each on average. These counts move charge from anions to cations, so they compare only between sites with like neighbours, and to about 0.03 electron. In our tests an imbalance of under 0.2 electron followed the gradient poorly. In a few test crystals an s electron was worth about +3.6 mm/s of shift, and a p electron −0.4."]}, "run_times": {"this_property": ["r²SCAN single point with electric field gradients, 2 runs (10 atoms): 15 s (704 k-points) and 18 s (1,372 k-points) on 16 vCPUs (AMD EPYC).", "r²SCAN single point (10 atoms, 350 k-points): 21 s on 4 vCPUs (AMD EPYC).", "Together these used 10 vCPU-minutes."]}}